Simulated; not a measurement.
{"material": "amorphous SiO₂/largely crystalline HfO₂ with an oxide layer of 75% Ge and 25% Zr", "family": "dipole layers between amorphous silica and largely crystalline hafnia", "design": {"dopant": "Zr", "codopant": "Ge", "share": 75}, "added_cations_1e14_per_cm2": {"Ge": 5.44, "Zr": 1.81}, "method": "Learned potentials made this structure. NEP89 quenched the two films, and PET-MAD relaxed them, and then, with every mass set to 25 u, melted the middle of the stack at 5000 K, held it at 3200 K for 4.5 ps, cooled it to 1400 K in 9 ps and then to 100 K, and relaxed it. r²SCAN at 500 eV (PAW, Γ point, dipole correction) then relaxed it for up to 12 steps, towards 0.12 eV/Å. Atoms tagged 0 stayed where the potentials put them, and those tagged 2 moved as one body. The undoped stacks' and crystalline oxides' values were calculated beforehand in the DFT code, with the same PAW files. A threshold shift is the vacuum step of a blank, which is the same stack with a layer of HfO₂, less this stack's.", "check_against_measurements": "This method missed its check: for six elements, differences between mean shifts were 0.32 V off, where 0.25 was allowed and predicting no change gives 0.44. That supports a large change's direction, and not its size. The other quantities are unchecked. No measured shift was compared for Ge. No measured shift was compared for Zr.", "limits": "There is no silicon channel, gate metal or fixed charge, and the layer was put at the interface by hand. The potentials have no explicit long-range electrostatics. PET-MAD's energies favour large dipoles more than r²SCAN's do, so it probably exaggerates differences between layers. The slab's free faces can set its gap. The melt's height is fixed by an assumed volume for each oxide, which the added thickness mostly repeats.", "note": "This is one small glass. Its step scatters from glass to glass by 0.6 to 1.2 V, depending on the layer, so only the mean of many is a prediction. A state's shares are as the DFT code divides it among the atoms, and another division would give other shares.", "zero_of_the_shifts": "The blank only adds HfO₂ to HfO₂, which should shift nothing, yet its vacuum step lies 0.26 ± 0.05 V from that of the stack with no layer, for an unknown cause. So the zero of these shifts is unsure by about that much, and those from the blank were mostly more negative than the measured ones. This layer's mean shift is negative from the blank and positive from the stack with no layer, so the calculation doesn't show which way it moves a threshold.", "threshold_shift_of_all_cells_V": {"mean": -0.076, "standard_error": 0.07, "cells": 124, "mean_from_the_stack_with_no_layer": 0.179}, "r2SCAN": {"vacuum_step_hafnia_less_silica_eV": -1.538, "slab_gap_eV": 3.888, "highest_filled_state_shares": {"O": 0.95, "Si": 0.0, "Hf": 0.05, "Ge": 0.0, "Zr": 0.0}, "lowest_empty_state_shares": {"O": 0.46, "Si": 0.0, "Hf": 0.47, "Ge": 0.04, "Zr": 0.02}, "threshold_shift_V": -0.367, "largest_force_left_eV_per_angstrom": 0.111, "dopants": {"Ge": {"effective_coordination_number": 4.09, "oxygen_bond_angstrom": 1.77, "share_of_its_oxygens_on_Si": 0.41, "share_of_its_oxygens_on_Hf": 0.41}, "Zr": {"effective_coordination_number": 5.62, "oxygen_bond_angstrom": 2.129, "share_of_its_oxygens_on_Si": 0.18, "share_of_its_oxygens_on_Hf": 0.64}}, "Si_O_Si_bridges": 41, "oxygens_on_one_Si": 14, "O_O_bonds": 0}, "structure_from_the_learned_potentials": {"cell_angstrom": [10.5, 10.5, 29.0], "elements": "O O O O O Si O Si O O O O Si O Si O Si O Si O O O O Si O Si Si Si O Si O O O Si O Si Si O Si Si O O Si O O Si O Si O O O O O O O Si Si O O O O Si O O O O O O Si O O Si O Hf O O O O Hf Hf O O Hf O O Hf O O Hf O Hf O O O O O Hf O Hf O O O O O O O Hf O O O Hf Hf Hf O O Hf O Hf Hf O O O Hf Hf Hf O O O O O O Hf Hf Hf O O Hf O O O O O O Hf Ge O O Zr O O O O O Zr O Ge O O O O O O Ge O O Ge Ge Ge", "tags": "000101110101011001100000000101101110000000101101110011000101111110111101122221211211221121212222121122221221211221121212221111222112111211111212111111111111111111111111", "positions_angstrom": [[1.98, 3.914, 7.85], [7.871, 2.614, 7.968], [5.545, 5.747, 6.472], [5.161, 8.313, 10.378], [4.013, 0.08, 5.892], [1.536, 1.966, 11.84], [3.606, 4.928, 10.366], [2.187, 4.915, 11.13], [9.98, 6.447, 5.091], [5.175, 2.467, 12.992], [4.756, 4.007, 8.24], [4.418, 0.158, 11.661], [0.583, 4.335, 8.58], [7.235, 9.6, 9.717], [4.049, 9.124, 11.247], [0.914, 9.46, 8.83], [7.845, 2.907, 6.353], [2.176, 3.443, 11.809], [2.063, 10.446, 9.425], [8.814, 4.104, 5.832], [8.344, 1.584, 5.518], [6.611, 7.559, 8.149], [1.002, 4.284, 5.437], [5.262, 9.753, 6.508], [1.362, 9.98, 6.316], [8.335, 0.04, 6.04], [10.143, 5.045, 5.931], [7.522, 9.915, 11.277], [5.351, 8.254, 5.885], [7.935, 7.384, 12.607], [10.488, 2.243, 12.158], [2.798, 0.661, 8.144], [7.84, 4.119, 12.227], [7.357, 8.684, 16.083], [2.257, 1.196, 13.093], [9.176, 7.733, 5.729], [5.084, 4.227, 6.67], [10.095, 8.07, 7.026], [2.203, 3.553, 6.262], [0.196, 9.522, 7.381], [6.27, 3.27, 6.102], [4.989, 9.603, 8.095], [5.297, 1.521, 11.688], [9.394, 0.018, 7.295], [8.358, 2.093, 10.459], [4.855, 4.048, 9.851], [2.123, 1.965, 5.957], [2.451, 7.411, 13.198], [6.767, 0.801, 11.741], [8.097, 6.593, 11.186], [6.756, 10.362, 6.379], [8.835, 9.25, 5.111], [3.697, 8.196, 12.502], [7.551, 9.292, 17.63], [10.26, 2.956, 8.753], [2.582, 0.539, 6.545], [6.294, 7.138, 6.602], [2.834, 9.306, 10.236], [7.734, 7.048, 5.921], [6.111, 4.918, 10.385], [8.547, 4.562, 9.676], [7.625, 5.078, 10.885], [0.519, 7.974, 15.902], [2.13, 6.072, 12.288], [1.67, 1.132, 10.46], [10.331, 5.324, 7.533], [4.986, 2.506, 10.42], [0.992, 5.024, 10.012], [8.741, 3.017, 9.238], [1.867, 9.689, 19.607], [3.7, 4.014, 5.854], [5.998, 8.751, 9.072], [9.068, 10.302, 11.603], [1.736, 7.231, 22.382], [5.233, 0.548, 23.909], [10.485, 0.861, 22.083], [5.232, 3.355, 23.847], [3.266, 4.152, 18.843], [8.736, 1.981, 22.377], [10.193, 9.119, 19.798], [10.254, 0.363, 18.554], [1.733, 0.548, 23.905], [1.868, 4.576, 20.178], [8.883, 1.717, 16.535], [5.237, 8.608, 23.856], [5.237, 7.232, 22.386], [8.648, 4.917, 20.364], [6.681, 4.181, 15.088], [3.486, 9.897, 23.481], [1.062, 5.12, 16.262], [10.487, 9.899, 23.479], [2.762, 9.845, 16.06], [3.485, 0.862, 22.089], [8.736, 5.796, 23.907], [5.231, 5.794, 23.909], [6.99, 8.64, 21.904], [4.919, 3.022, 14.844], [10.485, 6.114, 22.087], [1.657, 1.106, 18.784], [5.145, 7.379, 20.28], [1.734, 5.795, 23.903], [3.485, 6.115, 22.087], [1.732, 3.355, 23.842], [6.985, 6.116, 22.094], [8.644, 4.796, 17.304], [3.479, 3.385, 21.892], [10.483, 4.644, 23.472], [8.75, 7.547, 20.321], [10.485, 8.635, 21.901], [6.212, 1.324, 17.698], [9.336, 6.091, 18.89], [3.481, 4.645, 23.473], [5.234, 1.98, 22.38], [9.329, 4.624, 14.589], [0.466, 4.794, 18.931], [6.987, 9.898, 23.485], [8.298, 2.172, 19.861], [1.734, 1.98, 22.374], [6.849, 8.35, 19.581], [1.739, 8.606, 23.851], [8.734, 3.356, 23.846], [10.48, 3.386, 21.889], [10.115, 3.826, 16.183], [6.732, 5.366, 17.035], [3.349, 8.177, 19.542], [2.998, 7.564, 17.605], [6.983, 3.389, 21.894], [6.986, 0.866, 22.096], [8.737, 8.607, 23.859], [5.357, 2.162, 20.343], [3.561, 1.203, 18.124], [6.984, 4.646, 23.478], [8.195, 0.78, 18.336], [4.9, 2.676, 18.617], [1.466, 2.54, 17.189], [8.74, 0.549, 23.906], [2.621, 4.172, 16.849], [1.681, 2.372, 20.23], [6.414, 4.115, 18.803], [10.394, 7.74, 18.492], [8.261, 9.955, 19.867], [3.494, 8.638, 21.9], [2.952, 3.335, 15.007], [8.737, 7.234, 22.387], [2.261, 8.082, 16.093], [7.111, 7.071, 16.07], [4.808, 4.152, 16.744], [2.152, 1.227, 15.006], [7.075, 6.357, 13.524], [8.359, 1.578, 13.708], [4.341, 1.279, 15.477], [5.01, 9.278, 18.705], [7.239, 6.647, 18.548], [4.841, 10.334, 16.966], [2.926, 7.083, 14.761], [10.292, 8.627, 14.424], [2.036, 6.734, 20.252], [0.251, 10.415, 14.67], [1.243, 8.463, 13.328], [9.359, 7.627, 13.299], [5.958, 9.388, 15.644], [0.323, 2.323, 14.94], [7.481, 3.702, 20.143], [8.631, 9.271, 15.226], [7.107, 8.735, 12.301], [9.468, 1.096, 14.979], [8.936, 1.522, 12.007], [7.791, 4.79, 13.851]]}, "structure_after_r2SCAN": {"cell_angstrom": [10.5, 10.5, 29.0], "elements": "O O O O O Si O Si O O O O Si O Si O Si O Si O O O O Si O Si Si Si O Si O O O Si O Si Si O Si Si O O Si O O Si O Si O O O O O O O Si Si O O O O Si O O O O O O Si O O Si O Hf O O O O Hf Hf O O Hf O O Hf O O Hf O Hf O O O O O Hf O Hf O O O O O O O Hf O O O Hf Hf Hf O O Hf O Hf Hf O O O Hf Hf Hf O O O O O O Hf Hf Hf O O Hf O O O O O O Hf Ge O O Zr O O O O O Zr O Ge O O O O O O Ge O O Ge Ge Ge", "tags": "000101110101011001100000000101101110000000101101110011000101111110111101122221211211221121212222121122221221211221121212221111222112111211111212111111111111111111111111", "positions_angstrom": [[1.98, 3.914, 7.85], [7.871, 2.614, 7.968], [5.545, 5.747, 6.472], [5.115, 8.25, 10.37], [4.013, 0.08, 5.892], [1.452, 1.902, 11.853], [3.541, 4.839, 10.376], [2.129, 4.838, 11.142], [9.98, 6.447, 5.091], [5.039, 2.357, 12.976], [4.756, 4.007, 8.24], [4.361, 0.08, 11.665], [0.583, 4.335, 8.58], [7.201, 9.55, 9.733], [3.994, 9.052, 11.24], [0.914, 9.46, 8.83], [7.845, 2.907, 6.353], [2.104, 3.373, 11.836], [2.061, 10.436, 9.418], [8.814, 4.104, 5.832], [8.344, 1.584, 5.518], [6.611, 7.559, 8.149], [1.002, 4.284, 5.437], [5.262, 9.753, 6.508], [1.362, 9.98, 6.316], [8.335, 0.04, 6.04], [10.143, 5.045, 5.931], [7.46, 9.868, 11.292], [5.351, 8.254, 5.885], [7.77, 7.304, 12.586], [10.404, 2.193, 12.15], [2.798, 0.661, 8.144], [7.733, 4.049, 12.205], [7.143, 8.447, 16.034], [2.108, 1.079, 13.106], [9.176, 7.733, 5.729], [5.084, 4.227, 6.67], [10.095, 8.07, 7.026], [2.203, 3.553, 6.262], [0.196, 9.522, 7.381], [6.27, 3.27, 6.102], [4.989, 9.603, 8.095], [5.215, 1.452, 11.656], [9.394, 0.018, 7.295], [8.35, 2.033, 10.429], [4.796, 3.989, 9.844], [2.123, 1.965, 5.957], [2.341, 7.337, 13.176], [6.701, 0.772, 11.691], [7.964, 6.544, 11.163], [6.756, 10.362, 6.379], [8.835, 9.25, 5.111], [3.578, 8.147, 12.495], [7.298, 9.031, 17.595], [10.26, 2.956, 8.753], [2.582, 0.539, 6.545], [6.294, 7.138, 6.602], [2.817, 9.266, 10.198], [7.734, 7.048, 5.921], [6.037, 4.861, 10.383], [8.509, 4.524, 9.69], [7.547, 5.017, 10.867], [0.316, 7.773, 15.869], [2.067, 5.993, 12.282], [1.638, 1.099, 10.463], [10.331, 5.324, 7.533], [4.91, 2.44, 10.395], [0.948, 4.993, 10.026], [8.741, 2.992, 9.237], [1.594, 9.393, 19.561], [3.7, 4.014, 5.854], [5.964, 8.721, 9.077], [8.997, 10.248, 11.643], [1.435, 6.914, 22.316], [4.933, 0.231, 23.844], [10.185, 0.544, 22.017], [4.932, 3.038, 23.782], [3.006, 3.86, 18.816], [8.436, 1.664, 22.311], [9.926, 8.823, 19.73], [9.999, 0.058, 18.478], [1.433, 0.231, 23.839], [1.601, 4.256, 20.139], [8.646, 1.505, 16.515], [4.936, 8.291, 23.79], [4.936, 6.915, 22.32], [8.381, 4.626, 20.339], [6.43, 4.06, 15.014], [3.186, 9.579, 23.415], [0.837, 4.908, 16.241], [10.187, 9.581, 23.413], [2.539, 9.636, 16.083], [3.184, 0.545, 22.024], [8.435, 5.478, 23.841], [4.93, 5.477, 23.844], [6.689, 8.323, 21.839], [4.69, 2.837, 14.824], [10.185, 5.797, 22.022], [1.406, 0.801, 18.705], [4.86, 7.086, 20.222], [1.433, 5.477, 23.837], [3.184, 5.798, 22.021], [1.431, 3.038, 23.776], [6.684, 5.799, 22.028], [8.382, 4.54, 17.277], [3.178, 3.067, 21.826], [10.182, 4.327, 23.406], [8.47, 7.26, 20.262], [10.184, 8.318, 21.836], [5.978, 1.056, 17.648], [9.06, 5.796, 18.859], [3.181, 4.328, 23.408], [4.934, 1.663, 22.315], [9.081, 4.531, 14.587], [0.21, 4.488, 18.881], [6.686, 9.581, 23.42], [8.044, 1.884, 19.834], [1.434, 1.663, 22.308], [6.563, 8.078, 19.529], [1.438, 8.289, 23.785], [8.434, 3.039, 23.78], [10.18, 3.069, 21.823], [9.868, 3.66, 16.122], [6.479, 5.133, 16.996], [3.073, 7.888, 19.497], [2.727, 7.267, 17.567], [6.683, 3.072, 21.829], [6.685, 0.548, 22.03], [8.436, 8.29, 23.793], [5.076, 1.867, 20.286], [3.333, 0.9, 18.12], [6.683, 4.328, 23.412], [7.953, 0.499, 18.302], [4.65, 2.393, 18.568], [1.314, 2.254, 17.116], [8.44, 0.232, 23.841], [2.386, 3.948, 16.824], [1.392, 2.051, 20.156], [6.167, 3.83, 18.762], [10.115, 7.439, 18.434], [7.998, 9.679, 19.831], [3.194, 8.321, 21.834], [2.732, 3.153, 14.972], [8.436, 6.917, 22.321], [2.05, 7.873, 16.068], [6.942, 6.829, 16.035], [4.577, 3.937, 16.722], [1.932, 1.05, 15.017], [6.858, 6.283, 13.464], [8.21, 1.489, 13.679], [4.124, 1.087, 15.462], [4.74, 8.989, 18.643], [6.947, 6.376, 18.517], [4.618, 10.084, 16.907], [2.8, 6.967, 14.731], [10.118, 8.469, 14.402], [1.754, 6.432, 20.192], [0.046, 10.249, 14.659], [1.094, 8.338, 13.324], [9.198, 7.466, 13.292], [5.736, 9.133, 15.586], [0.098, 2.161, 14.916], [7.217, 3.411, 20.102], [8.423, 9.078, 15.214], [7.007, 8.698, 12.311], [9.256, 0.925, 14.962], [8.85, 1.478, 12.002], [7.557, 4.715, 13.82]]}, "run_times": ["melt and quench of 2 cells with the learned potential PET-MAD, 64 runs (168 atoms): 2,061 to 5,232 s each on 4 vCPUs (AMD EPYC, Intel Xeon).", "r²SCAN relaxation, 128 runs (168 atoms): 105 to 713 s each on 16 vCPUs (AMD EPYC, Intel Xeon).", "HSE06 single point, 3 runs (168 atoms): 410 to 518 s each on 16 vCPUs (AMD EPYC)."]}